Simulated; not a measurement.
{"series": "A molecule breaks one of a surface atom's bonds (the etchant: H₂O; the proton's relay: none; the surface: amorphous Si₂N₂O with 1.7 NH₂, 3.4 OH and 3.4 NH per nm²; the site: 1; the atom's end groups: F₂; the atom's bonds to the solid: 2; the earlier steps: 1 × HF; the kind of bond: one to the solid)", "what_changes": "the bond", "about": "These values are gathered from the members' own records, and the series may have further members that aren't given here. A pair of members is compared in the methods that have both. The methods disagree on it if two put it in opposite orders, each by more than any stated margin, and it's otherwise too close to tell if one is within that margin. Signs are counted likewise. A percentage is null where the mean size is within the margin. Agreement between methods doesn't show that they're right.", "quantities": [{"quantity": "the adsorption energy, in eV", "methods_and_checks": ["Plane-wave PAW DFT on slabs in VASP 6.6.1, with no zero-point terms. A learned potential proposed the structures, r²SCAN+rVV10 converged them, and any other method is a single point on those. Where 17 saddles from the same search were set against experiments, mostly for small molecules on silicon and metals, r²SCAN+rVV10's energy from the gas was off by 0.38 eV on average (70% of their mean size), and too low in 16. Against seven measured activation energies of eliminations from silanes, halodisilanes and germanes in the gas, r²SCAN+rVV10 with zero-point terms was off by 0.18 eV on average (8%), and missed our mark on the changes between like reactions (0.28 eV off, or about 100% of their mean size). On those molecules ωB97M-V (7%) and CCSD(T) (5%) met our marks. The highest step of one atom's removal didn't predict the measured activation energies of eight whole etches of Si and SiO₂, and missed our mark. Three of those, all by halogens or their atoms, had a stage for which no path to a stable product was found, and the other five were off by 0.8 eV on average (about 80%). These checks, and any counts of repeated searches, are from calculations in our DFT code, another code. The quickest 26 of 28 steps that were searched afresh in both codes had the same sort of outcome, though in one a search found only a part of the path. Their r²SCAN+rVV10 barriers and other energies differed by a mean 0.018 eV (under 2%), and by at most 0.05 eV but for two reaction energies (0.13 and 0.28 eV), whose searches probably found different products. The other 2 weren't compared. RPBE has no dispersion term, so can put a state that dispersion binds, as it does a large adsorbed molecule, far too high. The methods' agreement is therefore also counted without it."], "members": [{"member": "to *NH (a back bond)", "note": "Its own record lists a doubt. Its path passes a lower adduct in which the bond stays as a dative one (intermediate 1), and like steps that are written as additions stop at that adduct.", "r²SCAN+rVV10": -0.69, "HSE06-D3(BJ)": -0.66, "rev-vdW-DF2": -0.65, "RPBE": -0.25}, {"member": "to *O (a back bond)", "note": "Its own record lists a doubt.", "r²SCAN+rVV10": -0.69, "HSE06-D3(BJ)": -0.66, "rev-vdW-DF2": -0.64, "RPBE": -0.25}], "agreement": {"margin": 0.03, "all methods but RPBE": {"on_each_member's_sign": {"agree": 2, "disagree": 0}, "on_each_pair's_order": {"agree": 0, "disagree": 0, "too_close_to_tell": 1}}, "all methods": {"on_each_member's_sign": {"agree": 2, "disagree": 0}, "on_each_pair's_order": {"agree": 0, "disagree": 0, "too_close_to_tell": 1}}, "HSE06-D3(BJ) against r²SCAN+rVV10": {"on_each_member's_sign": {"agree": 2, "disagree": 0}, "on_each_pair's_order": {"agree": 0, "disagree": 0, "too_close_to_tell": 1}, "mean_difference": 0.03, "mean_absolute_difference_as_percent_of_the_mean_size": 4.3, "mean_absolute_difference_in_changes_between_members_as_percent_of_their_mean_size": null}, "rev-vdW-DF2 against r²SCAN+rVV10": {"on_each_member's_sign": {"agree": 2, "disagree": 0}, "on_each_pair's_order": {"agree": 0, "disagree": 0, "too_close_to_tell": 1}, "mean_difference": 0.045, "mean_absolute_difference_as_percent_of_the_mean_size": 6.5, "mean_absolute_difference_in_changes_between_members_as_percent_of_their_mean_size": null}, "RPBE against r²SCAN+rVV10": {"on_each_member's_sign": {"agree": 2, "disagree": 0}, "on_each_pair's_order": {"agree": 0, "disagree": 0, "too_close_to_tell": 1}, "mean_difference": 0.44, "mean_absolute_difference_as_percent_of_the_mean_size": 63.8, "mean_absolute_difference_in_changes_between_members_as_percent_of_their_mean_size": null}}}]}